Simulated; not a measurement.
{"formula": "LaHfNbN3", "space_group": "P2_1/m", "property": "orbital make-up of the electronic states", "method": {"name": "r²SCAN, with Löwdin's projections of the states", "program": "our DFT code", "known_error": "In our tests on 61 crystals, our DFT code and VASP agreed within 0.05 eV on a centre and 1 point on a share nine times in ten, but another choice of orbitals often changes a share by 10 to 60% of itself, and typically moves a centre by 0.1 eV, or by 0.3 for an early metal's d and 0.7 for a metal's p."}, "notes": ["Our DFT code projects the states on free atoms' orbitals, made orthogonal by Löwdin's method, and our own script averages over energy, so counts and shares are approximate.", "A shell's centre is the mean energy of the middle 80% of its filled states, over all its element's atoms, and its marks are the means around their 10% and 90% points. Its count includes its share of the bonds, so a formally empty shell has one too.", "What a shell has below the lowest energy that is counted, as in the 2s bands of N, O and F, is left out, so its count can be short.", "Energies are from the Fermi level, and states are counted down to −12 eV. A shell may have gaps between its marks, so its centre is a mean and needn't be a level. Weight in a distant band can pull a mark far out, and the centre too.", "Densities of states are of both spins, and are converged to about 5%, except beside narrow peaks and in dips. Those at the Fermi level are averaged over about 0.1 eV, so beside a steep edge they take in its tail.", "The rest of the states lies in shells that aren't named, such as most elements' outer s, or in no orbital, as between the atoms. Most metals' empty p shells aren't projected on, so their neighbours' counts and shares take in part of that weight.", "The d shell of La is wide enough to take in part of the neighbours' states, so its weight in the filled states and at the Fermi level can be too high.", "The f shell of La is empty in the free atom, so its count is mixed in from other states, and its weight in the filled states and at the Fermi level depends much on the projection.", "These states are calculated without spin–orbit coupling, which would split Hf 5d."], "structure": {"cell": {"a": 5.754, "b": 3.31, "c": 8.585, "beta": 103.38}, "sites": [["La", "2e", 0.1443, 0.25, 0.192], ["Hf", "2e", 0.7318, 0.25, 0.4502], ["Nb", "2e", 0.3804, 0.25, 0.8641], ["N", "2e", 0.0657, 0.25, 0.6492], ["N", "2e", 0.5321, 0.25, 0.6462], ["N", "2e", 0.7379, 0.25, 0.014]], "relaxed_in": "r²SCAN", "starting_structure": "a calculated one from the Alexandria database"}, "values": {"filled_shells": {"La 5d": {"electrons_per_atom": 1.6, "centre_eV": -3.45, "lower_mark_eV": -5.7, "upper_mark_eV": -0.6}, "La 4f": {"electrons_per_atom": 0.3, "centre_eV": -2.49, "lower_mark_eV": -5.2, "upper_mark_eV": -0.3}, "Hf 5d": {"electrons_per_atom": 2.1, "centre_eV": -3.74, "lower_mark_eV": -5.7, "upper_mark_eV": -0.7}, "Nb 4d": {"electrons_per_atom": 3.4, "centre_eV": -3.14, "lower_mark_eV": -5.6, "upper_mark_eV": -0.4}, "N 2p": {"electrons_per_atom": 4.0, "centre_eV": -4.13, "lower_mark_eV": -5.7, "upper_mark_eV": -2.3}}, "states_at_the_fermi_level_per_eV_per_atom": 0.31, "mean_states_per_eV_per_atom_in_ranges_from_the_fermi_level": {"−1.5 to 0 eV": 0.33, "−0.3 to 0 eV": 0.35, "0 to 0.3 eV": 0.31, "0 to 1.5 eV": 0.24}, "shares_at_the_fermi_level_percent": {"Nb 4d": 48, "N 2p": 18, "Hf 5d": 15, "La 5d": 10, "La 4f": 4, "the rest": 4}, "states_at_the_fermi_level_per_eV_per_atom_of_its_element": {"La 5d": 0.19, "La 4f": 0.083, "Hf 5d": 0.29, "Nb 4d": 0.89, "N 2p": 0.11}}, "ground_state": {"method": "r²SCAN", "program": "our DFT code", "energy_above_hull_meV_per_atom": 31, "magnetic_order": "none"}, "notes_on_the_results": {"notes": ["Within 1.5 eV of the Fermi level the density of states, per eV and atom and averaged over about 0.1 eV, is highest (0.40) at −0.40 eV. It stays above half of that from −1.38 to +0.38 eV. Within 1.5 eV of the Fermi level it is lowest (0.11) at the lower end of that range."]}, "run_times": {"this_property": ["Our DFT code, r²SCAN single point with density of states (12 atoms, 385 k-points, 1,920-point k-mesh for the density of states): 43 s on 16 vCPUs (AMD EPYC)."]}}